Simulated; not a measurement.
{"formula": "Na3As", "space_group": "P6_3/mmc", "property": "point defect", "of": {"defect": "interstitial As"}, "method": {"name": "r²SCAN supercell at one k-point, searched from several starting structures in PBEsol, corrected for its size, and set against HSE06's band edges", "program": "VASP 6.6.1, with our DFT code for the band edges and the permittivity, and pydefect 0.10.1 for the correction"}, "notes": ["Charges from +3 to −3 were calculated, in a supercell of 48 atoms whose images lie 10.1 Å apart. There, at one mean-value k-point, away from Γ, VASP relaxed 28 defect structures with PBEsol, and then, with r²SCAN, the best at each charge that the defect held. A relaxation stops, often at its first step in the second functional, once it is predicted to gain under 4 meV more in the first or 8 meV in the second, and that gain is counted. One that runs out of steps may have up to 50 meV left. The size correction (after Kumagai and Oba) uses a static permittivity of 12.2 to 13.4 by axis."], "caution": "Some of these results are doubtful; see the notes after them.", "values": {"stable_charges": null, "transition_levels": null, "formation_energy_with_fermi_level_at_valence_band_top_eV": null, "formation_energy_with_fermi_level_in_mid_gap_eV": null}, "structure": {"cell": {"a": 5.04, "c": 8.976}, "sites": [["Na", "2b", 0, 0, 0.25], ["Na", "4f", "1/3", "2/3", 0.5808], ["As", "2c", "1/3", "2/3", 0.25]], "relaxed_in": "r²SCAN", "starting_structure": "a calculated one from the Materials Project"}, "ground_state": {"method": "r²SCAN", "program": "our DFT code", "energy_above_hull_meV_per_atom": 0, "magnetic_order": "none"}, "notes_on_the_results": {"notes": ["The band edges are HSE06's, by our DFT code, 0.7 eV apart. Aligned by the mean electrostatic potential, HSE06's valence-band top lies 0.23 eV below r²SCAN's, and its conduction-band bottom 0.18 eV below r²SCAN's, whose gap is 0.69 eV with the supercell's settings. Unless it is said below, a deep level stays put while those edges move, so its depth changes by that edge's shift.", "The defect's levels aren't settled, since at a charge of +1, 0, −1, −2 and −3 the whole cell rearranged. Started from the same rearrangement, the perfect supercell gains nothing that matters in PBEsol, so the rearrangement is the defect's own, and reaches too far for this cell.", "The study goes on without counting those runs of the defect, so none of the numbers below is settled. As the Fermi level rises through the gap, the defect's charge goes from +3 to +2, then 0. (+3/+2) lies 0.36 eV above the valence-band top and 0.38 eV below the conduction-band bottom. (+2/0) lies 0.59 eV above the valence-band top and 0.15 eV below the conduction-band bottom. It takes more than one electron at once (negative U), and there the charge +1 lies 0.12 eV higher.", "At a charge of 0, with one unpaired electron and 75% of the atoms' spin on two As, it has 1 As at 2.32 Å and 1 Na at 2.62 Å, and one As atom has moved 1.2 Å away from it. At a charge of +2, with one unpaired electron and 58% of the atoms' spin on two As, it has 3 As at 2.63 to 2.94 Å and 4 Na at 2.90 to 3.15 Å, and one Na atom has moved 2.3 Å away from it. At a charge of +3, it has 3 As at 2.53 to 2.61 Å and 1 Na at 3.00 Å, and one Na atom has moved 2.2 Å away from it.", "Formation energy, not settled: 1.30 eV with the Fermi level in mid-gap (0.20 eV at the valence-band top and 1.74 eV at the conduction-band bottom), under the conditions of growth that favour the defect most, with a chemical potential, counted from the element at 0 K, of −0.46 eV for As, in equilibrium with solid Na₅As₄ from the Materials Project. Under the conditions that favour it least, it costs 1.75 eV more.", "At a charge of +3 the defect can capture an electron from the conduction-band bottom, which frees 0.38 eV. Its luminescence isn't settled, since its levels aren't, so these numbers are only for information. The atoms then move, by 4.7 amu^½ Å in mass-weighted distance, and give 0.33 eV to phonons, so the emission peaks at 0.05 eV. Of that relaxation, 0.05 eV is the correction for the cell's size, mostly for the ions' polarisation beyond it. The motion and its forces are only those within the cell. By the forces that set off that motion, the phonons' mean energy is 16 meV, and so the Huang–Rhys factor is 21. That makes the band 0.17 eV wide at half its height in the cold, and 0.31 eV at 300 K. The two states' parabolas cross 0.00 eV up, which is the classical barrier to capture without light. Any error in HSE06's gap passes into these energies.", "At a charge of +3, +1, 0, −1, −2 and −3 at least one starting structure didn't settle, or rearranged the whole cell, and is left out. The search stops at a charge of +3, though the defect has more electrons to lose. So a level may be missing, and the formation energy too high where the Fermi level is low. Not every starting structure settled in the search for a distortion that traps an electron at a charge of +1, so a lower state at a charge of 0 may have been missed.", "These further numbers aren't settled. States at a charge of +1, 0 and −1 aren't counted, since the whole cell rearranged. If they are counted, then by r²SCAN's own states, at +3, +2, +1, 0, −1, −2 and −3, (+3/+1) lies 0.25 eV above the valence-band top, (+1/−1) lies 0.13 eV below the conduction-band bottom and the uncounted state at a charge of 0 misses being stable by 0.01 eV. The formation energy in mid-gap is then 1.08 eV, under the conditions of growth that favour the defect most. At a charge of 0 the search for a trapped electron found one that is bound by 0.41 eV, but its level reached the gap's other edge, where this method can't follow it. The distortion that traps the electron costs 0.25 eV, so that its light would peak at 0.08 eV.", "Each charge's spin was chosen at a k-point that splits degenerate levels, and in PBEsol unless another came close there, so a higher one may be the true one. Only its likeliest places were calculated, so a lower one may have been missed. At a charge of +2 and +3 it has pushed one Na so far that it may have taken that atom's site, and left that atom as the interstitial. The two may then cost less apart. Only the nearest neighbours are listed, so longer bonds may be left out.", "The remaining notes are on the crystal's structure and ground state.", "At its size, the gap in r²SCAN is typically 20 to 40% too narrow, by our tests, and can be under half the real one."], "on_the_method": {"known_error": "This sort of defect wasn't checked systematically, but donors' levels deeper than 0.1 eV were 0.4 eV from measured ones on average, and anion vacancies' 0.6 eV; formation energies were 0.5 eV off for Schottky and Frenkel pairs, nearly all in halides, and a like calculation of neutral oxygen vacancies was 0.8 eV off."}}, "run_times": {"this_property": ["Our DFT code, r²SCAN single point (8 atoms, 75 k-points): 5 s on 4 vCPUs (Intel Xeon).", "Our DFT code, HSE06 single point with band energies (8 atoms, 81 k-points, bands at 1 k-point): 29 s on 16 vCPUs (Intel Xeon).", "Our DFT code, r²SCAN single point with band energies (8 atoms, 144 k-points, bands at 4 k-points): 8 s on 4 vCPUs (Intel Xeon).", "Our DFT code, r²SCAN DFPT Γ-point phonons, permittivity and Born charges with their ground state (8 atoms, 320 k-points, further k-points of its own for the field's response): 54 s on 16 vCPUs (Intel Xeon).", "pydefect, finite-size charge corrections, 45 runs: 2 to 3 s each on 4 vCPUs, summing to 1.7 min.", "Its runs, timed or not, include those on the perfect crystal, and any on an element, but not those behind its hull of competing phases."]}}